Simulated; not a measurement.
{"formula": "La2Pd4SbAs3", "space_group": "P-4m2", "property": "orbital make-up of the electronic states", "method": {"name": "r²SCAN, with Löwdin's projections of the states", "program": "our DFT code", "known_error": "In our tests on 61 crystals, our DFT code and VASP agreed within 0.05 eV on a centre and 1 point on a share nine times in ten, but another choice of orbitals often changes a share by 10 to 60% of itself, and typically moves a centre by 0.1 eV, or by 0.3 for an early metal's d and 0.7 for a metal's p."}, "notes": ["Our DFT code projects the states on free atoms' orbitals, made orthogonal by Löwdin's method, and our own script averages over energy, so counts and shares are approximate.", "A shell's centre is the mean energy of the middle 80% of its filled states, over all its element's atoms, and its marks are the means around their 10% and 90% points. Its count includes its share of the bonds, so a formally empty shell has one too.", "Energies are from the Fermi level, and states are counted down to −12 eV, or −17 for La 5d, Sb 5s, Sb 5p, As 4s and As 4p. A shell may have gaps between its marks, so its centre is a mean and needn't be a level. Weight in a distant band can pull a mark far out, and the centre too.", "Densities of states are of both spins, and are converged to about 5%, except beside narrow peaks and in dips. Those at the Fermi level are averaged over about 0.1 eV, so beside a steep edge they take in its tail.", "The rest of the states lies in shells that aren't named, such as most elements' outer s, or in no orbital, as between the atoms. Most metals' empty p shells aren't projected on, so their neighbours' counts and shares take in part of that weight.", "The d shell of La is wide enough to take in part of the neighbours' states, so its weight in the filled states and at the Fermi level can be too high.", "The f shell of La is empty in the free atom, so its count is mixed in from other states, and its weight in the filled states and at the Fermi level depends much on the projection.", "These states are calculated without spin–orbit coupling, which would split Sb 5p."], "values": {"filled_shells": {"La 5d": {"electrons_per_atom": 2.1, "centre_eV": -2.69, "lower_mark_eV": null, "upper_mark_eV": -0.5}, "La 4f": {"electrons_per_atom": 0.2, "centre_eV": -1.93, "lower_mark_eV": -5.0, "upper_mark_eV": -0.2}, "Pd 4d": {"electrons_per_atom": 9.2, "centre_eV": -3.54, "lower_mark_eV": -5.3, "upper_mark_eV": -1.6}, "Sb 5s": {"electrons_per_atom": 1.6, "centre_eV": -9.82, "lower_mark_eV": -11.9, "upper_mark_eV": -2.8}, "Sb 5p": {"electrons_per_atom": 3.3, "centre_eV": -3.9, "lower_mark_eV": -6.8, "upper_mark_eV": -0.9}, "As 4s": {"electrons_per_atom": 1.6, "centre_eV": -11.47, "lower_mark_eV": -12.4, "upper_mark_eV": -5.2}, "As 4p": {"electrons_per_atom": 3.6, "centre_eV": -3.76, "lower_mark_eV": -5.8, "upper_mark_eV": -0.8}}, "states_at_the_fermi_level_per_eV_per_atom": 0.45, "mean_states_per_eV_per_atom_in_ranges_from_the_fermi_level": {"−1.5 to 0 eV": 0.58, "−0.3 to 0 eV": 0.38, "0 to 0.3 eV": 0.42, "0 to 1.5 eV": 0.34}, "shares_at_the_fermi_level_percent": {"As 4p": 30, "Pd 4d": 29, "La 5d": 20, "Sb 5p": 7, "La 4f": 5, "As 4s": 3, "Sb 5s": 1, "the rest": 5}, "states_at_the_fermi_level_per_eV_per_atom_of_its_element": {"La 5d": 0.46, "La 4f": 0.11, "Pd 4d": 0.32, "Sb 5s": 0.04, "Sb 5p": 0.32, "As 4s": 0.043, "As 4p": 0.44}}, "structure": {"cell": {"a": 4.471, "c": 10.28}, "sites": [["La", "2g", 0, 0.5, 0.236], ["Pd", "1a", 0, 0, 0], ["Pd", "1b", 0.5, 0.5, 0], ["Pd", "2g", 0, 0.5, 0.6335], ["Sb", "1c", 0.5, 0.5, 0.5], ["As", "1d", 0, 0, 0.5], ["As", "2g", 0, 0.5, 0.8732]], "relaxed_in": "r²SCAN", "starting_structure": "a calculated one from the Alexandria database"}, "ground_state": {"method": "r²SCAN", "program": "our DFT code", "energy_above_hull_meV_per_atom": 47, "magnetic_order": "none"}, "notes_on_the_results": {"notes": ["Part of La 5d lies far down, among the s bands, which pull its lower mark down to −8.1 eV, so that isn't given as a value.", "Within 1.5 eV of the Fermi level the density of states, per eV and atom and averaged over about 0.1 eV, is highest (0.76) at −1.00 eV. Within 1.5 eV of the Fermi level it is lowest (0.22) at +1.10 eV."]}, "run_times": {"this_property": ["Our DFT code, r²SCAN single point with density of states (10 atoms, 256 k-points, 1,575-point k-mesh for the density of states): 41 s on 16 vCPUs (AMD EPYC)."]}}